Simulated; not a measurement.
{"formula": "C8H10N4OS2", "space_group": "P2_1", "property": "effective masses", "method": {"name": "r²SCAN+rVV10 without spin–orbit coupling or phonons, as the bare bands' conductivity masses, averaged over each edge's carriers at 300 K", "program": "The DFT code and BoltzTraP2 26.3.1", "known_error": "We have no test on crystals of molecules or on bands as narrow as its electrons', whose masses depend strongly on the functional, and whose real carriers often hop as small polarons."}, "notes": ["A carrier's mass is the harmonic mean over directions.", "The distance to the next band is the least at one k-point, among the states within 0.1 eV of the edge.", "A density-of-states mass gives the effective density of states at 300 K, and can lie under the conductivity mass where a band isn't parabolic.", "Values are capped at 50 mₑ. A heavier mass is only rough, and the interpolation's noise can make it far too light.", "Coordinates of k are in the reciprocal axes of the conventional cell."], "caution": "The crystal's structure or ground state is in some doubt; see the notes after the results.", "values": {"electron_mass_mₑ": 5.3, "electron_masses_by_direction_mₑ": {"along a": 2.1, "along b": 11, "normal to the ab plane": "over 50"}, "electron_density_of_states_mass_mₑ": 4.2, "effective_density_of_conduction_states_at_300_K_per_cm3": 2.1e+20, "conduction_bottom_at": "zone-boundary point k = (0, 0, 0.5)", "distance_to_the_next_conduction_band_eV": 0.0, "hole_mass_mₑ": 2.7, "hole_masses_by_direction_mₑ": {"along a": 1.3, "along b": 2.9, "normal to the ab plane": "over 50"}, "hole_density_of_states_mass_mₑ": 2.9, "effective_density_of_valence_states_at_300_K_per_cm3": 1.3e+20, "valence_top_at": "Γ", "distance_to_the_next_valence_band_eV": 0.0}, "structure": {"cell": {"a": 3.837, "b": 6.358, "c": 20.817, "beta": 92.53}, "sites": [["C", "2a", 0.0474, 0, 0.3065], ["C", "2a", 0.0836, 0.8593, 0.4182], ["C", "2a", 0.085, 0.5583, 0.8564], ["C", "2a", 0.1637, 0.8364, 0.354], ["C", "2a", 0.2375, 0.3247, 0.2102], ["C", "2a", 0.317, 0.5376, 0.4393], ["C", "2a", 0.4097, 0.5188, 0.3756], ["C", "2a", 0.4377, 0.2652, 0.9334], ["H", "2a", 0.0413, 0.5014, 0.5652], ["H", "2a", 0.0382, 0.4341, 0.2252], ["H", "2a", 0.3249, 0.8494, 0.2366], ["H", "2a", 0.2428, 0.2556, 0.9698], ["H", "2a", 0.3454, 0.3801, 0.1657], ["H", "2a", 0.4418, 0.3099, 0.2478], ["H", "2a", 0.3856, 0.8963, 0.0564], ["H", "2a", 0.3759, 0.4116, 0.4732], ["H", "2a", 0.4509, 0.8818, 0.6406], ["H", "2a", 0.4189, 0.6173, 0.0684], ["O", "2a", 0.1336, 0.6497, 0.6787], ["N", "2a", 0.0899, 0.1155, 0.199], ["N", "2a", 0.1514, 0.9658, 0.2461], ["N", "2a", 0.1598, 0.7085, 0.4612], ["N", "2a", 0.3337, 0.6688, 0.3327], ["S", "2a", 0.1457, 0.7204, 0.9178], ["S", "2a", 0.2312, 0.2945, 0.8549]], "relaxed_in": "r²SCAN+rVV10", "starting_structure": "a measured one from the Crystallography Open Database"}, "ground_state": {"method": "r²SCAN+rVV10", "program": "dft", "energy_above_hull_meV_per_atom": 255, "magnetic_order": "none"}, "notes_on_the_results": {"notes": ["Electrons, whose edge lies at the zone-boundary point k = (0, 0, 0.5): 2.08 mₑ along a, 11.2 along b and 350 normal to the ab plane, with a harmonic mean of 5.25. Their density-of-states mass, with all bands and valleys, is 4.17 mₑ. At the edge's own wavevector, the next band lies 0.18 eV higher. Among the states within 0.1 eV of the edge, that vertical distance falls to zero.", "The valence band comes within 0.02 eV of its top at the zone-boundary point k = (0, 0, 0.5) too.", "Holes, whose edge lies at Γ: 1.28 mₑ along a, 2.94 along b and over 18000 normal to the ab plane, with a harmonic mean of 2.68. Their band comes within 0.02 eV of that edge at the zone-boundary point k = (0, 0, 0.5), where the gap counts as direct. Their density-of-states mass, with all bands and valleys, is 2.93 mₑ. At the edge's own wavevector, the next band lies 0.03 eV lower. Among the states within 0.1 eV of the edge, that vertical distance falls to zero.", "The remaining notes are on the crystal's structure and ground state.", "Its volume ends 7% smaller and its cell's a ends 6% shorter than in the measured structure from which it began. The calculation leaves out thermal and zero-point expansion.", "In our tests on crystals of molecules, so narrow a gap in r²SCAN+rVV10 was typically 25 to 40% narrower than HSE06's, which may itself be too narrow."]}, "run_times": {"this_property": ["r²SCAN+rVV10 single point with band energies, 6 runs (50 atoms, 18 k-points): from 7 s (bands at 1 k-point) to 95 s (bands at 320 k-points) on 16 vCPUs, summing to 4.4 min.", "BoltzTraP2, band interpolation and Boltzmann transport (50 atoms, 6 bands, 276 irreducible k-points): 3 s on 4 vCPUs (Intel Xeon).", "Together these used 71 vCPU-minutes."]}}